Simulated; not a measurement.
{"material": "amorphous Dy₀.₇Y₀.₃O₁.₅ on GaN", "family": "amorphous insulators on GaN and silicon carbide", "design": {"channel": "GaN", "host": "Dy", "guest": "Y", "share": 0.3, "nitrogen": 0}, "what": "one cell of amorphous Dy₀.₇Y₀.₃O₁.₅", "formula": "Dy28Y12O60", "method": "Quenched from the melt with the learned potential PET-MAD, which also gave the vibrations, and relaxed with its cell in r²SCAN (our DFT code). The gap with vibrations is from one snapshot, so its difference from the gap at rest is noisy. A gap is at Γ. It passes over one filled level for every 20 anions, and up to as many empty ones that are spread over fewer than ten atoms. The optical permittivity is from r²SCAN in VASP.", "check_against_measurements": {"summary": "Barriers for holes were compared with 18 photoemission values from three groups, mostly of simple oxides on GaN. A change of insulator within one group's values was 0.63 eV off, against 1.03 eV for predicting no change, but among the metal oxides alone it was hardly better than predicting no change. Barriers for electrons failed the same check (1.6 eV off, no better than no change), and oxynitrides, the interface's own dipole and the other properties are unchecked.", "properties": {"barrier for holes": {"bar": "missed, with an error in a change of 0.63 eV, where 0.5 was allowed and predicting no change gives 1.03", "least_change_taken_as_resolved": "0.65 eV"}}, "failed": {"barrier for electrons": "an error in a change of 1.63 eV, against a bar of 0.50 and 1.60 for predicting no change"}}, "known_limit": "Against 12 measured cases on GaN and SiC, ten of this method's conduction edges were within about 0.8 eV, as often high as low. MgO's was about 3 eV too low, and that of an oxide of Al and Ti 1.5 eV too high. So a change in the barrier for electrons between insulators was no better than predicting none. Where our DFT code holds a lanthanide's 4f shell in the core, it uses pslibrary's PAW files with an added f projector. That projector was set by agreement with VASP, so a repeat in VASP isn't wholly independent.", "caveats": ["The learned potential treated Dy as Y. DFT has Dy with its 4f shell in the core, so the edges leave out any 4f levels.", "By our own rule, a cell is partly crystallised if its cations' strongest Bragg peak is over half a perfect crystal's. Glassy ones have 0.15 to 0.4 of it, and some lie between.", "The hybrid's gaps of these glasses can miss those of real films by about 2 eV either way. Silica's is 9.9 eV against a measured 8.9 (Afanas'ev and Stesmans, 2000), and MgO's barriers on GaN are 2.3 eV for holes and 0.1 for electrons, against a measured 1.2 and 2.8 (Supardan and colleagues, 2019)."], "quench_ps": 13.8, "partly_crystallised": false, "density_g_cm3": 6.867, "optical_permittivity_zz": 3.694, "gap_ev": {"r2scan": 3.665, "hse06": 4.663, "dielectric_dependent_pbe0": 5.577, "dielectric_dependent_pbe0_with_vibrations": 5.419}, "cations": {"Dy": {"anions_around": 5.893, "median_bond_angstrom": 2.269}, "Y": {"anions_around": 5.833, "median_bond_angstrom": 2.273}}, "largest_force_left_ev_angstrom": 0.02, "structure_from_learned_potential": {"lattice_angstrom": [[11.747, 0.0, 0.0], [0.0, 11.747, 0.0], [0.0, 0.0, 11.747]], "sites_fractional": [["O", 0.875, 0.7191, 0.3316], ["Dy", 0.4861, 0.6136, 0.0745], ["Dy", 0.6292, 0.0949, 0.2914], ["Dy", 0.6115, 0.3848, 0.2412], ["O", 0.3113, 0.6427, 0.9612], ["O", 0.1418, 0.4063, 0.8206], ["O", 0.762, 0.8595, 0.9181], ["Dy", 0.8484, 0.9036, 0.2753], ["Dy", 0.0132, 0.8006, 0.7044], ["Y", 0.7423, 0.2987, 0.7365], ["O", 0.9492, 0.385, 0.0824], ["O", 0.6617, 0.5497, 0.1283], ["Dy", 0.3576, 0.2924, 0.0859], ["Dy", 0.4506, 0.7687, 0.847], ["O", 0.7037, 0.4387, 0.8545], ["O", 0.4803, 0.3708, 0.3839], ["O", 0.0425, 0.732, 0.1181], ["O", 0.7053, 0.1568, 0.8435], ["Dy", 0.6326, 0.1815, 0.0117], ["O", 0.0811, 0.3241, 0.6046], ["Dy", 0.6917, 0.6607, 0.2832], ["Dy", 0.7055, 0.6265, 0.7858], ["O", 0.5539, 0.288, 0.6947], ["O", 0.2875, 0.1192, 0.0901], ["O", 0.1163, 0.6232, 0.6918], ["Y", 0.5174, 0.1213, 0.7742], ["O", 0.0295, 0.9305, 0.2967], ["Y", 0.4584, 0.3974, 0.5669], ["O", 0.1798, 0.8845, 0.6418], ["Dy", 0.0027, 0.4564, 0.7021], ["O", 0.4833, 0.2773, 0.9413], ["O", 0.249, 0.3306, 0.2888], ["Dy", 0.1026, 0.4153, 0.1981], ["O", 0.6114, 0.0076, 0.667], ["O", 0.2602, 0.882, 0.1571], ["O", 0.8313, 0.7463, 0.6886], ["O", 0.7266, 0.9659, 0.3898], ["Dy", 0.1476, 0.0458, 0.1873], ["O", 0.7479, 0.0586, 0.1425], ["O", 0.1098, 0.1556, 0.8076], ["O", 0.5152, 0.9473, 0.2094], ["Y", 0.0688, 0.7258, 0.303], ["Dy", 0.2427, 0.7144, 0.5613], ["O", 0.0613, 0.8246, 0.8892], ["Y", 0.0558, 0.2822, 0.9457], ["O", 0.5026, 0.0766, 0.4264], ["Dy", 0.5177, 0.4252, 0.8299], ["O", 0.6644, 0.7296, 0.4666], ["O", 0.4356, 0.4517, 0.1548], ["Dy", 0.2381, 0.2746, 0.7095], ["O", 0.0622, 0.106, 0.5304], ["O", 0.0227, 0.7682, 0.5097], ["Y", 0.6501, 0.9004, 0.0591], ["O", 0.7234, 0.4953, 0.3562], ["O", 0.02, 0.1511, 0.1015], ["O", 0.3349, 0.113, 0.7465], ["O", 0.2176, 0.0907, 0.3553], ["O", 0.1916, 0.3615, 0.0483], ["O", 0.875, 0.5052, 0.5715], ["Dy", 0.517, 0.6731, 0.5745], ["O", 0.509, 0.2131, 0.1947], ["O", 0.3576, 0.6878, 0.7071], ["O", 0.77, 0.7921, 0.1478], ["O", 0.9855, 0.3185, 0.3273], ["O", 0.5878, 0.5215, 0.6579], ["Dy", 0.3826, 0.2011, 0.3653], ["Dy", 0.3503, 0.5064, 0.3196], ["Dy", 0.9046, 0.7655, 0.9952], ["Y", 0.1309, 0.2516, 0.4402], ["O", 0.7254, 0.3147, 0.0956], ["Dy", 0.8342, 0.3651, 0.4421], ["Y", 0.8733, 0.2328, 0.1814], ["O", 0.596, 0.7731, 0.7251], ["Dy", 0.9668, 0.1549, 0.6751], ["O", 0.2235, 0.7978, 0.3902], ["Dy", 0.1231, 0.9496, 0.4648], ["O", 0.8535, 0.615, 0.9116], ["O", 0.4706, 0.6658, 0.2631], ["Dy", 0.3966, 0.9768, 0.058], ["Y", 0.5838, 0.931, 0.5063], ["O", 0.5411, 0.603, 0.8923], ["Dy", 0.1936, 0.7755, 0.0155], ["O", 0.5416, 0.0254, 0.9496], ["O", 0.3088, 0.8944, 0.9081], ["O", 0.4323, 0.8218, 0.4896], ["O", 0.1697, 0.5669, 0.2827], ["O", 0.8288, 0.2472, 0.584], ["O", 0.9251, 0.9733, 0.7091], ["Y", 0.8458, 0.6781, 0.5126], ["O", 0.4991, 0.7967, 0.029], ["O", 0.9202, 0.3193, 0.808], ["O", 0.3573, 0.4229, 0.7322], ["Dy", 0.251, 0.557, 0.8057], ["Dy", 0.7944, 0.4691, 0.0137], ["Dy", 0.7517, 0.9191, 0.7495], ["O", 0.3713, 0.5647, 0.4993], ["Y", 0.3906, 0.8292, 0.3049], ["O", 0.7373, 0.252, 0.3204], ["O", 0.309, 0.2734, 0.5285], ["Y", 0.2058, 0.994, 0.7916]]}, "structure_after_r2scan": {"lattice_angstrom": [[11.646, -0.011, 0.15], [-0.011, 11.635, -0.016], [0.15, -0.016, 11.739]], "sites_fractional": [["O", 0.8729, 0.7295, 0.3345], ["Dy", 0.4896, 0.6154, 0.0755], ["Dy", 0.6301, 0.0972, 0.2778], ["Dy", 0.6142, 0.3885, 0.2407], ["O", 0.3069, 0.6441, 0.9672], ["O", 0.1353, 0.3986, 0.823], ["O", 0.7689, 0.8628, 0.9133], ["Dy", 0.8622, 0.9024, 0.2597], ["Dy", 0.0057, 0.7855, 0.7054], ["Y", 0.745, 0.3096, 0.716], ["O", 0.951, 0.3869, 0.0825], ["O", 0.6654, 0.5499, 0.1299], ["Dy", 0.3667, 0.2927, 0.0836], ["Dy", 0.445, 0.764, 0.8495], ["O", 0.7003, 0.4313, 0.8553], ["O", 0.4815, 0.3804, 0.3826], ["O", 0.0269, 0.7838, 0.132], ["O", 0.7163, 0.1536, 0.8179], ["Dy", 0.6524, 0.1812, 0.9882], ["O", 0.0808, 0.3541, 0.5947], ["Dy", 0.6928, 0.6688, 0.2826], ["Dy", 0.705, 0.6155, 0.7749], ["O", 0.5558, 0.2889, 0.6871], ["O", 0.2955, 0.1224, 0.1134], ["O", 0.1121, 0.6178, 0.71], ["Y", 0.5166, 0.1206, 0.766], ["O", 0.0313, 0.9411, 0.3279], ["Y", 0.4525, 0.4002, 0.5662], ["O", 0.17, 0.8716, 0.6417], ["Dy", 0.9952, 0.4606, 0.7139], ["O", 0.4896, 0.2696, 0.9368], ["O", 0.2468, 0.3415, 0.2958], ["Dy", 0.1059, 0.4179, 0.1971], ["O", 0.6067, 0.0008, 0.6596], ["O", 0.2621, 0.8834, 0.1612], ["O", 0.8238, 0.7389, 0.6772], ["O", 0.7305, 0.966, 0.3673], ["Dy", 0.1485, 0.0424, 0.1975], ["O", 0.7484, 0.0643, 0.1244], ["O", 0.1042, 0.1465, 0.8199], ["O", 0.5157, 0.9514, 0.2036], ["Y", 0.07, 0.7336, 0.3158], ["Dy", 0.2278, 0.7005, 0.5644], ["O", 0.0602, 0.8185, 0.8869], ["Y", 0.0568, 0.279, 0.949], ["O", 0.5058, 0.0811, 0.419], ["Dy", 0.5132, 0.4211, 0.8266], ["O", 0.6619, 0.7308, 0.4682], ["O", 0.4381, 0.4531, 0.1547], ["Dy", 0.2256, 0.2658, 0.7021], ["O", 0.1084, 0.1218, 0.5787], ["O", 0.0274, 0.7127, 0.5139], ["Y", 0.6513, 0.9021, 0.0546], ["O", 0.7439, 0.5071, 0.3627], ["O", 0.022, 0.1451, 0.1092], ["O", 0.3322, 0.1096, 0.7445], ["O", 0.2179, 0.0975, 0.3618], ["O", 0.197, 0.3587, 0.0482], ["O", 0.8366, 0.4857, 0.6072], ["Dy", 0.5084, 0.6797, 0.5771], ["O", 0.509, 0.2234, 0.2003], ["O", 0.3504, 0.6847, 0.71], ["O", 0.7669, 0.7888, 0.1419], ["O", 0.9873, 0.3195, 0.3272], ["O", 0.5791, 0.5228, 0.658], ["Dy", 0.385, 0.206, 0.3598], ["Dy", 0.3502, 0.5121, 0.3181], ["Dy", 0.9023, 0.7657, 0.991], ["Y", 0.1337, 0.2622, 0.4448], ["O", 0.7268, 0.3138, 0.0933], ["Dy", 0.8374, 0.359, 0.4425], ["Y", 0.8745, 0.2354, 0.1806], ["O", 0.5935, 0.7682, 0.729], ["Dy", 0.9591, 0.1445, 0.692], ["O", 0.2227, 0.805, 0.4004], ["Dy", 0.1384, 0.9657, 0.4774], ["O", 0.8617, 0.6102, 0.8998], ["O", 0.4743, 0.6689, 0.2645], ["Dy", 0.3981, 0.9797, 0.0558], ["Y", 0.591, 0.9341, 0.4941], ["O", 0.5386, 0.5989, 0.8926], ["Dy", 0.1889, 0.781, 0.0206], ["O", 0.5473, 0.0266, 0.9425], ["O", 0.3024, 0.8968, 0.9123], ["O", 0.4369, 0.8297, 0.4853], ["O", 0.172, 0.5792, 0.265], ["O", 0.8417, 0.2313, 0.5758], ["O", 0.9229, 0.9617, 0.697], ["Y", 0.8356, 0.656, 0.5075], ["O", 0.4971, 0.799, 0.0277], ["O", 0.9171, 0.3095, 0.8096], ["O", 0.3505, 0.4142, 0.7345], ["Dy", 0.2473, 0.5507, 0.8148], ["Dy", 0.7946, 0.4684, 0.0091], ["Dy", 0.7443, 0.9104, 0.7421], ["O", 0.3646, 0.5681, 0.499], ["Y", 0.3914, 0.833, 0.306], ["O", 0.738, 0.2569, 0.3206], ["O", 0.3102, 0.2765, 0.526], ["Y", 0.2005, 0.9877, 0.7872]]}, "run_times": ["r²SCAN and HSE06 on the channel's crystal in our DFT code (4 atoms): 11 s on 16 vCPUs (Intel Xeon).", "melt, quench and vibrations of the glass with PET-MAD, 6 runs (100 atoms): 1,499 to 1,558 s each on 4 vCPUs (AMD EPYC).", "r²SCAN relaxation of the glass in our DFT code, 6 runs (100 atoms): 156 to 472 s each on 16 vCPUs (Intel Xeon).", "levels of the glass in our DFT code, once with HSE06 and twice with dielectric-dependent PBE0, 6 runs (100 atoms): 427 to 939 s each on 16 vCPUs (Intel Xeon).", "melt and quench of the insulator on the channel with PET-MAD, 10 runs (277 atoms): 1,023 to 1,332 s each on 16 vCPUs (AMD EPYC, Intel Xeon).", "r²SCAN relaxation of the stack in our DFT code, 10 runs (367 atoms): 448 to 1,410 s each on 16 vCPUs (Intel Xeon)."]}